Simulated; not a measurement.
{"formula": "Ca2Ni3Ge", "space_group": "R-3m", "property": "relaxed structure and formation energy", "method": {"name": "r²SCAN", "program": "dft", "known_error": "On alloys and other crystals with few anions or none in our tests, it missed measured formation enthalpies by 0.05 eV per atom and volumes by 1.5% on average. Its competing phases and elements may have used any of our builds. Put on one zero, their energies agreed within 0.13 meV per atom in nine of ten, but about one magnetic run in fifty ended in another state."}, "notes": ["A learned potential took the relaxation's first steps, and DFT finished it. No distortion of lower symmetry was looked for, except any that an order of spins or orbitals brings, so the crystal may be unstable against one.", "The hull is built from a list of measured and predicted phases of these elements, in the same method. Most of those were relaxed by a learned potential and then loosely by DFT, which in a few left the potential's cell as it was.", "In our tests the cohesive energies of 22 transition metals missed by 0.4 eV per atom on average, and a compound carries its elements' errors in proportion.", "The states at the Fermi level are averaged over about 0.1 eV.", "The formation energy is relative to fcc Ca, ferromagnetic fcc Ni and diamond Ge.", "Our list of phases has no other structure of this formula, so none was compared."], "values": {"formation_energy_eV_per_atom": -0.313, "energy_above_hull_meV_per_atom": 64, "cohesive_energy_eV_per_atom": 3.98, "band_gap_eV": 0.0, "states_at_fermi_level_per_eV_per_atom": 0.56, "unenhanced_sommerfeld_coefficient_mJ_per_K2_per_mol_of_atoms": 1.31, "density_g_per_cm3": 5.72, "volume_Å3_per_atom": 15.92, "magnetic_order": "none", "dimensions_of_bonding": 3, "is_polar": false, "nearest_neighbours_Å": {"Ni–Ge": 2.51, "Ca–Ni": 2.92}, "neighbours": {"Ca": "9 Ni (3 at 2.92 and 6 at 3.02 Å), 4 Ca (1 at 3.00 and 3 at 3.19 Å) and 3 Ge at 3.07 Å", "Ni": "2 Ge at 2.51 Å, 4 Ni at 2.63 Å and 6 Ca (2 at 2.92 and 4 at 3.02 Å)", "Ge": "6 Ni at 2.51 Å and 6 Ca at 3.07 Å [icosahedron]"}, "lowest_mixture_of_other_formulas": [{"formula": "Ca4Ni4Ge3", "space_group": "Cmcm", "share_of_atoms": 0.55, "formation_energy_eV_per_atom": -0.534, "structure_is_from": "the Materials Project"}, {"formula": "CaNi3", "space_group": "R-3m", "share_of_atoms": 0.4, "formation_energy_eV_per_atom": -0.115, "structure_is_from": "the Materials Project"}, {"formula": "Ca2Ge", "space_group": "Pnma", "share_of_atoms": 0.05, "formation_energy_eV_per_atom": -0.723, "structure_is_from": "the Materials Project"}], "energy_above_that_mixture_meV_per_atom": 64}, "structure": {"cell": {"a": 5.253, "c": 11.987}, "sites": [["Ca", "6c", 0, 0, 0.3748], ["Ni", "9d", 0.5, 0, 0.5], ["Ge", "3a", 0, 0, 0]], "relaxed_in": "r²SCAN", "before_relaxation": {"source": "a calculated one from the Alexandria database", "space_group": "R-3m", "cell": {"a": 5.284, "c": 12.2}, "sites": [["Ca", "6c", 0, 0, 0.3749], ["Ni", "9d", 0.5, 0, 0.5], ["Ge", "3a", 0, 0, 0]]}}, "notes_on_the_results": {"notes": ["The relaxed crystal is itself among the listed phases, one built by analogy with a form of Ca₂Pd₃Ge.", "No lower state came from starting with parallel spins."]}, "run_times": {"relaxation_and_ground_state": ["The learned potential PET-OMat, first guess at the structure, which DFT may not use (6 atoms): 8 s on 4 vCPUs (AMD EPYC).", "r²SCAN single point, 5 runs (6 atoms): from 5 s (98 k-points, spin-polarised) to 7 s (7×7×7 k-mesh, spin-polarised, light settings) on 4 vCPUs, summing to 30 s.", "r²SCAN relaxation (6 atoms, 432 k-points, 6 steps): 10 s on 4 vCPUs (AMD EPYC).", "r²SCAN single point with band energies (6 atoms, 8×8×8 k-mesh, bands at 247 k-points): 16 s on 4 vCPUs (Intel Xeon).", "Together these used 4.3 vCPU-minutes."]}}